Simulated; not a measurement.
{"formula": "TiRuPtZn", "space_group": "F-43m", "property": "plasma frequency and Fermi velocity", "method": {"name": "r²SCAN", "program": "The DFT code and BoltzTraP2 26.3.1", "known_error": "In our tests on 28 metals, its plasma frequencies missed the measured ones by 13% in the median and were mostly too high, most of all in the magnets Fe and FeSn, at 1.7 and 2.6 times the measured."}, "notes": ["BoltzTraP2 interpolated the bands from 286 irreducible k-points. The sums over the Fermi surface are at 300 K, without spin–orbit coupling. The plasma frequency is Drude's, unscreened. All electrons are taken to have one mean free path λ, which isn't calculated. Correlations that make electrons heavier are left out."], "structure": {"cell": {"a": 6.096}, "sites": [["Ti", "4a", 0, 0, 0], ["Ru", "4c", 0.25, 0.25, 0.25], ["Pt", "4d", 0.75, 0.75, 0.75], ["Zn", "4b", 0.5, 0.5, 0.5]], "relaxed_in": "r²SCAN", "starting_structure": "a calculated one from the Alexandria database"}, "values": {"plasma_frequency_eV": 2.0, "rms_fermi_velocity_1e5_m_per_s": 4.99, "resistivity_times_mean_free_path_1e-16_ohm_m2": 63.6}, "ground_state": {"method": "r²SCAN", "program": "dft", "energy_above_hull_meV_per_atom": 0, "magnetic_order": "none"}, "notes_on_the_results": {"notes": ["On their own k-mesh, these sums have 0.087 states per eV and atom at the Fermi level."]}, "run_times": {"this_property": ["r²SCAN single point with band energies, 5 runs (4 atoms, 9×9×9 k-mesh): from 7 s (bands at 120 k-points) to 15 s (bands at 320 k-points) on 4 vCPUs (AMD EPYC), summing to 53 s.", "BoltzTraP2, band interpolation and Boltzmann transport, 3 runs (4 atoms, 5 bands): from 6 s (56 irreducible k-points) to 7 s (286 irreducible k-points) on 4 vCPUs (AMD EPYC), summing to 19 s.", "Together these used 4.8 vCPU-minutes."]}}